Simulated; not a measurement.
{"series": "Crystals of M(C12H28NP2SeTe)2 (C12H28NP2SeTe is CC(C)P(=[Se])(N=P([Te-])(C(C)C)C(C)C)C(C)C)", "what_changes": "the metal M, or the crystal's form", "about": "These values are gathered from the members' own records, and the series may have further members that aren't given here. A pair of members is compared in the methods that have both. The methods disagree on it if two put it in opposite orders, each by more than any stated margin, and it's otherwise too close to tell if one is within that margin. Signs are counted likewise. A percentage is null where the mean size is within the margin. Agreement between methods doesn't show that they're right.", "quantities": [{"quantity": "the static energy of sublimation, in kJ/mol", "methods_and_checks": ["Plane-wave PAW DFT in VASP 6.6.1, at 520 eV, without spin–orbit coupling. rev-vdW-DF2 relaxed the crystal, with its cell and in its starting symmetry unless a mode at Γ proved clearly unstable, and the free molecule. r²SCAN-D4, r²SCAN+rVV10 and, in all but the dearest crystals, PBE0-D4 are single points on those structures. The compound is taken to stay this crystal and to evaporate whole: melting, other crystal forms, the loss of a ligand and decomposition weren't calculated, so a value doesn't show that it can be sublimed. In a check against measurements, rev-vdW-DF2 met our marks for enthalpies and temperatures, but missed our mark for changes between like compounds. They're mostly halides, carbonyls, cyclopentadienyls and β-diketonates, with no amide or alkoxide. Some vibrations, single points and gases' shapes were redone after its first scores. On 69 measured crystals the enthalpy's mean error was 13% in rev-vdW-DF2, 13% in r²SCAN-D4, 19% in r²SCAN+rVV10 and 11% in PBE0-D4, with biases of +8%, +3%, +17% and +3%. Part of that is the measurements', as two of one compound differ by 13% on average, in the 39 that have several. In rev-vdW-DF2 the change between 92 like pairs was off by 14 kJ/mol (81% of its mean size), with the right sign in 40 of the 53 changes of 10 kJ/mol or more. On 29, the kelvins at which a measured pressure is reached were off by 8%, 12%, 8% and 12%, in that order of methods, and the pressures by a mean 1.0, 1.6, 1.0 and 1.7 powers of ten. For the 16 metal-organics, hypothetical packings included, log10 of the calculated pressure over the measured one averaged +1.2, +1.9, +0.1 and +2.4, and 9 M(acac)3's entropies of sublimation were 12 to 20% too high, which r²SCAN+rVV10's high enthalpies offset. Hypothetical packings were off by 24% in 25 enthalpies and 15% in 6 temperatures, in rev-vdW-DF2. The worst temperature, ZrBr4's, was off by -44%."], "members": [{"member": "Ni(C12H28NP2SeTe)2 in P-1, COD 7004805", "note": "Free Ni(C12H28NP2SeTe)2 has 1 mode under 15 cm⁻¹ in size. Unless it's only a group's turning, such a mode swings too far in the harmonic model, and each may overstate the pressure two to four times.", "rev-vdW-DF2": 222.6, "r²SCAN-D4": 194.0, "r²SCAN+rVV10": 222.2, "PBE0-D4": 193.5}, {"member": "Sn(C12H28NP2SeTe)2 in P2_1/c, COD 4314723", "rev-vdW-DF2": 218.1, "r²SCAN-D4": 189.5, "r²SCAN+rVV10": 218.3, "PBE0-D4": 191.2}], "agreement": {"margin": 2.0, "all methods": {"on_each_member's_sign": {"agree": 2, "disagree": 0}, "on_each_pair's_order": {"agree": 1, "disagree": 0}}, "r²SCAN-D4 against rev-vdW-DF2": {"on_each_member's_sign": {"agree": 2, "disagree": 0}, "on_each_pair's_order": {"agree": 1, "disagree": 0}, "mean_difference": -28.6, "mean_absolute_difference_as_percent_of_the_mean_size": 13.0, "mean_absolute_difference_in_changes_between_members_as_percent_of_their_mean_size": 0.0}, "r²SCAN+rVV10 against rev-vdW-DF2": {"on_each_member's_sign": {"agree": 2, "disagree": 0}, "on_each_pair's_order": {"agree": 1, "disagree": 0}, "mean_difference": -0.1, "mean_absolute_difference_as_percent_of_the_mean_size": 0.1, "mean_absolute_difference_in_changes_between_members_as_percent_of_their_mean_size": 13.3}, "PBE0-D4 against rev-vdW-DF2": {"on_each_member's_sign": {"agree": 2, "disagree": 0}, "on_each_pair's_order": {"agree": 1, "disagree": 0}, "mean_difference": -28.0, "mean_absolute_difference_as_percent_of_the_mean_size": 12.7, "mean_absolute_difference_in_changes_between_members_as_percent_of_their_mean_size": 48.9}}}]}